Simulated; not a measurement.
{"material": "P6/mmm ThIr₅(10-10) on P6₃/mmc Cr₂AlC(0001)", "family": "joints between two conductors", "design": {"substrate": "Cr2AlC", "film": "ThIr5", "fit": 1}, "method": "One abrupt interface between two stoichiometric slabs in vacuum, at 0 K, with the film strained to the substrate. Indices are on the axes of each space group's standard setting. Each crystal was relaxed beforehand in r²SCAN+rVV10 in VASP. The learned potential PET-MAD ranked its faces and endings, and with D3 chose the arrangement, and but for magnetic metals and some other magnets set the film's thinning and inner displacements and each slab's far face, which DFT holds as they are. r²SCAN+rVV10 in our DFT code (PAW, 480 eV, dipole correction) relaxed up to 6 Å on each side of the interface, and the same atoms of each slab alone, for up to three pairs of endings. The values are those of the pair with the highest work of separation less the cost of its two cuts, which is the potential's less what the bare slabs gain in DFT.", "check_against_measurements": {"summary": "The works were compared with published values for 30 pairs. The 6 pairs of solid elements, whose values rest on estimated surface energies, were 0.27 J/m² off (root mean square), but the 24 of a metal on a carbide, nitride or boride, mostly measured as liquid drops and then raised by 28% (the median by which the solid metals' calculated surface energies exceed their liquids' measured surface tensions), were 1.3 J/m² too high on average, and their differences hardly beat predicting none (1.15 against 1.26 J/m²). The work functions of 41 faces, nearly all of elements, were 0.31 eV off, and 0.11 eV too low on average. Works between other compounds, and the distance, are unchecked. About a fifth of the library was added after this comparison: most of its magnets, ordered alloys and semimetals, every crystal of over 24 atoms, and those with Pr, Nd or a noble gas.", "properties": {"work of separation": {"bar": "missed, with an error in a change of 1.18 J/m², against a bar of 0.45 and 1.44 for predicting no change", "least_change_taken_as_resolved": "1.45 J/m²"}, "contact potential": {"bar": "missed, with an error in a change of 0.41 eV, against a bar of 0.30 and 0.82 for predicting no change", "least_change_taken_as_resolved": "0.45 eV"}}}, "warnings": ["Cr₂AlC is taken to have no magnetic order, and so has no spin here, whether or not r²SCAN would give it a moment.", "Nothing tests how far the two crystals would react in time, or whether this interface could be grown. Other faces, endings or oxygen contents can give very different values."], "substrate": {"formula": "Cr2AlC", "space_group": "P6_3/mmc", "lattice_lengths_A": [2.824, 2.824, 12.603], "face": "(0001)", "cells_in_the_ending": 1, "outer_planes_before_relaxing": "Cr, C at 1.1 Å, Cr at 2.1 Å", "on_the_relaxed_bare_face": "each element's outermost atom lies at a depth of 0.0 Å for Cr, 1.0 Å for C and 4.2 Å for Al", "bare_work_function_eV": 4.72}, "film": {"formula": "ThIr5", "space_group": "P6/mmm", "lattice_lengths_A": [5.281, 5.281, 4.333], "face": "(10-10)", "cells_in_the_ending": 1, "outer_planes_before_relaxing": "Ir, Ir₂ at 0.8 Å, Ir at 1.5 Å", "on_the_relaxed_bare_face": "each element's outermost atom lies at a depth of 0.0 Å for Ir and 2.8 Å for Th", "note": "The lattice lengths are the unstrained crystal's, and the bare levels the strained film's.", "bare_work_function_eV": 5.6}, "fit": "4 cells of ThIr₅(10-10) on 13 of Cr₂AlC(0001), with [1-21-6] along [7-5-20], in 89.8 Å² and 176 atoms; the film is strained by +1.8% and −3.6% in the plane and +1.2% along its normal", "values": {"work_of_separation_J_per_m2": 4.8, "shortest_distance_across_A": 2.22, "contact_potential_eV": 0.88}, "standard_errors": {}, "definitions": {"work_of_separation_J_per_m2": "The energy to part the interface into two relaxed slabs, with the film still strained.", "shortest_distance_across_A": "The shortest distance between an atom of the substrate and one of the film.", "contact_potential_eV": "The film's work function less the substrate's, on the bare faces that join."}, "search": ["the learned potential PET-MAD, with D3's dispersion, relaxed 128 placings of 4 pairs of endings, and has a work of separation of 5.41 J/m² for this one", "Cr₂AlC ends, before relaxing and in one cell of its face, in Cr, C at 1.1 Å, Cr at 2.1 Å", "ThIr₅ ends, before relaxing and in one cell of its face, in Ir, Ir₂ at 0.8 Å, Ir at 1.5 Å"], "other_endings": ["in the same DFT with Cr₂AlC ending in Al, Cr at 2.1 Å, which ranks 0.42 J/m² behind: contact potential +1.10 eV and work of separation 4.35 J/m², with a bare work function of 4.50 eV for Cr₂AlC and Ir–Al nearest across (its joined cell's furthest atom, of Ir, moved 0.61 Å)", "in the same DFT with ThIr₅ ending in ThIr, Ir at 1.5 Å, Ir₂ at 2.3 Å, which ranks 0.72 J/m² behind: contact potential −1.25 eV and work of separation 4.02 J/m², with a bare work function of 3.48 eV for ThIr₅ and Ir–Cr nearest across (its joined cell's furthest atom, of Ir, moved 0.48 Å; less sure, for a slab that may have changed form)"], "bonding": "shortest distance across 2.22 Å (Ir–Cr, the film's atom first); contacts within 1.17 times their covalent radii and 0.7 Å of both atoms' shortest: Ir–Cr 39.0 per nm² at 2.22–3.24 Å", "structure": {"cell_A": [[-2.824, 9.783, 0.0], [-7.061, -7.338, 0.0], [0.0, 0.0, 38.4]], "symbols": "Al Cr C Cr Al Cr C Cr Al Cr C Cr Al Cr C Cr Al Cr C Cr Al Cr C Cr Al Cr C Cr Al Cr C Cr Al Cr C Cr Al Cr C Cr Al Cr C Cr Al Cr C Cr Al Cr C Cr Al Cr C Cr Al Cr C Cr Al Cr C Cr Al Cr C Cr Al Cr C Cr Al Cr C Cr Al Cr C Cr Al Cr C Cr Al Cr C Cr Al Cr C Cr Al Cr C Cr Al Cr C Cr Al Cr C Cr Th Ir Ir Ir Ir Ir Th Ir Ir Ir Ir Ir Th Ir Ir Ir Ir Ir Th Ir Ir Ir Ir Ir Th Ir Ir Ir Ir Ir Th Ir Ir Ir Ir Ir Th Ir Ir Ir Ir Ir Th Ir Ir Ir Ir Ir Th Ir Ir Ir Ir Ir Th Ir Ir Ir Ir Ir Th Ir Ir Ir Ir Ir Th Ir Ir Ir Ir Ir", "substrate_atoms": 104, "positions_from_the_learned_potential_A": [[-5.65, -3.26, 6.98], [-4.24, -4.07, 9.16], [-5.65, -4.89, 10.22], [-5.65, -3.26, 11.3], [-4.23, -4.07, 13.4], [-5.61, -3.24, 15.52], [-5.6, -4.92, 16.48], [-4.24, -4.14, 17.7], [-7.07, -0.81, 6.98], [-5.65, -1.63, 9.16], [-7.06, -2.44, 10.22], [-7.06, -0.81, 11.3], [-5.65, -1.63, 13.41], [-7.03, -0.81, 15.54], [-7.06, -2.46, 16.53], [-5.75, -1.79, 17.84], [-8.48, 1.64, 6.98], [-7.06, 0.82, 9.16], [-8.47, 0.0, 10.22], [-8.47, 1.63, 11.3], [-7.06, 0.81, 13.4], [-8.46, 1.61, 15.49], [-8.46, 0.01, 16.57], [-7.04, 0.77, 17.77], [-4.24, -0.81, 6.98], [-2.82, -1.63, 9.16], [-4.24, -2.44, 10.22], [-4.24, -0.81, 11.3], [-2.84, -1.63, 13.41], [-4.28, -0.85, 15.58], [-4.26, -2.44, 16.72], [-2.8, -1.6, 17.74], [-5.65, 1.64, 6.98], [-4.24, 0.82, 9.16], [-5.65, 0.0, 10.22], [-5.65, 1.63, 11.3], [-4.24, 0.8, 13.4], [-5.66, 1.6, 15.51], [-5.65, -0.01, 16.67], [-4.14, 0.94, 17.52], [-7.07, 4.08, 6.98], [-5.65, 3.26, 9.16], [-7.06, 2.45, 10.22], [-7.06, 4.08, 11.3], [-5.64, 3.25, 13.39], [-7.04, 4.06, 15.47], [-7.06, 2.4, 16.58], [-5.65, 3.26, 17.58], [-2.83, 1.64, 6.98], [-1.41, 0.82, 9.16], [-2.82, 0.0, 10.22], [-2.82, 1.63, 11.3], [-1.42, 0.81, 13.38], [-2.79, 1.65, 15.46], [-2.82, -0.01, 16.54], [-1.38, 0.85, 17.6], [-4.24, 4.08, 6.98], [-2.82, 3.26, 9.16], [-4.24, 2.45, 10.22], [-4.24, 4.08, 11.3], [-2.82, 3.27, 13.38], [-4.22, 4.11, 15.48], [-4.22, 2.51, 16.48], [-2.88, 3.28, 17.82], [-5.65, 6.53, 6.98], [-4.24, 5.71, 9.16], [-5.65, 4.9, 10.22], [-5.65, 6.52, 11.3], [-4.25, 5.72, 13.4], [-5.67, 6.55, 15.56], [-5.64, 4.9, 16.56], [-4.27, 5.67, 17.7], [-7.07, -5.7, 6.98], [-8.47, 3.26, 9.16], [-7.06, -7.33, 10.22], [-7.06, -5.7, 11.3], [-8.47, 3.25, 13.38], [-7.08, -5.72, 15.43], [-2.86, 9.75, 16.52], [-8.55, 3.26, 17.53], [-1.42, 4.08, 6.98], [-7.06, -4.07, 9.16], [-1.41, 2.45, 10.22], [-1.41, 4.08, 11.3], [-7.06, -4.07, 13.39], [-1.43, 4.05, 15.49], [-1.44, 2.46, 16.56], [-6.99, -4.16, 17.56], [-2.83, 6.53, 6.98], [-8.47, -1.63, 9.16], [-2.82, 4.9, 10.22], [-2.82, 6.52, 11.3], [-8.48, -1.62, 13.41], [-2.86, 6.53, 15.52], [-2.84, 4.88, 16.59], [-8.49, -1.64, 17.56], [-1.42, -0.81, 6.98], [-2.82, 8.16, 9.16], [-4.24, 7.34, 10.22], [-1.41, -0.81, 11.3], [-2.83, 8.15, 13.39], [-1.42, -0.85, 15.51], [-4.23, 7.34, 16.65], [-2.73, 8.14, 17.73], [-7.99, -3.15, 31.32], [-4.88, -3.14, 31.42], [-2.68, 2.33, 30.01], [-7.15, -5.49, 29.46], [-5.38, -3.65, 28.91], [-7.98, -3.18, 28.41], [-6.22, -1.33, 26.85], [-6.52, -4.83, 26.89], [-7.98, -3.18, 25.35], [-5.41, -3.68, 24.81], [-7.18, -5.52, 24.37], [-6.19, -1.33, 23.59], [-8.07, -3.22, 22.47], [-4.72, -3.19, 22.28], [-2.48, 2.47, 20.51], [-7.23, -5.65, 19.64], [-5.47, -3.75, 19.75], [-7.92, -3.08, 19.5], [-4.46, 0.51, 31.32], [-1.35, 0.53, 31.42], [-6.21, -1.34, 30.01], [-3.62, -1.82, 29.46], [-1.85, 0.02, 28.91], [-4.45, 0.48, 28.41], [-2.69, 2.34, 26.85], [-2.99, -1.17, 26.89], [-4.45, 0.49, 25.35], [-1.88, -0.02, 24.81], [-3.65, -1.85, 24.37], [-2.71, 2.3, 23.81], [-4.33, 0.55, 22.35], [-1.1, 0.75, 22.15], [-6.33, -1.48, 20.84], [-3.69, -1.96, 20.3], [-2.17, 0.02, 19.76], [-4.82, 0.09, 19.44], [-7.63, 3.57, 31.32], [-4.52, 3.59, 31.42], [-9.39, 1.71, 30.01], [-6.8, 1.23, 29.46], [-5.03, 3.07, 28.91], [-7.63, 3.54, 28.41], [-5.86, 5.4, 26.85], [-6.17, 1.89, 26.89], [-7.63, 3.55, 25.35], [-5.06, 3.04, 24.81], [-6.83, 1.21, 24.37], [-5.84, 5.36, 23.83], [-7.61, 3.53, 22.43], [-4.33, 3.86, 22.16], [-9.44, 1.78, 20.39], [-6.85, 1.19, 20.41], [-4.9, 2.74, 19.74], [-7.46, 3.5, 19.55], [-4.1, 7.24, 31.32], [-8.05, -0.08, 31.42], [-5.86, 5.38, 30.01], [-3.27, 4.9, 29.46], [-8.56, -0.6, 28.91], [-4.1, 7.21, 28.41], [-9.39, 1.73, 26.85], [-2.64, 5.56, 26.89], [-4.1, 7.22, 25.35], [-8.59, -0.63, 24.81], [-3.3, 4.88, 24.37], [-9.4, 1.74, 23.84], [-4.14, 7.26, 22.45], [-8.1, 0.07, 22.31], [-5.8, 5.33, 20.29], [-3.32, 4.84, 19.89], [-8.6, -0.54, 19.7], [-4.12, 7.3, 19.62]], "relaxed_positions_A": [[-5.65, -3.26, 6.98], [-4.24, -4.07, 9.16], [-5.65, -4.89, 10.22], [-5.65, -3.26, 11.3], [-4.23, -4.06, 13.38], [-5.62, -3.23, 15.48], [-5.63, -4.9, 16.45], [-4.27, -4.11, 17.63], [-7.07, -0.81, 6.98], [-5.65, -1.63, 9.16], [-7.06, -2.44, 10.22], [-7.06, -0.81, 11.3], [-5.65, -1.62, 13.38], [-7.04, -0.83, 15.51], [-7.05, -2.45, 16.52], [-5.71, -1.72, 17.76], [-8.48, 1.64, 6.98], [-7.06, 0.82, 9.16], [-8.47, 0.0, 10.22], [-8.47, 1.63, 11.3], [-7.07, 0.8, 13.38], [-8.47, 1.6, 15.48], [-8.46, 0.01, 16.58], [-7.05, 0.8, 17.69], [-4.24, -0.81, 6.98], [-2.82, -1.63, 9.16], [-4.24, -2.44, 10.22], [-4.24, -0.81, 11.3], [-2.84, -1.63, 13.39], [-4.25, -0.85, 15.53], [-4.25, -2.44, 16.67], [-2.81, -1.58, 17.68], [-5.65, 1.64, 6.98], [-4.24, 0.82, 9.16], [-5.65, 0.0, 10.22], [-5.65, 1.63, 11.3], [-4.25, 0.8, 13.38], [-5.68, 1.62, 15.46], [-5.66, -0.01, 16.61], [-4.2, 0.91, 17.47], [-7.07, 4.08, 6.98], [-5.65, 3.26, 9.16], [-7.06, 2.45, 10.22], [-7.06, 4.08, 11.3], [-5.65, 3.25, 13.37], [-7.05, 4.08, 15.44], [-7.06, 2.41, 16.54], [-5.65, 3.27, 17.52], [-2.83, 1.64, 6.98], [-1.41, 0.82, 9.16], [-2.82, 0.0, 10.22], [-2.82, 1.63, 11.3], [-1.42, 0.8, 13.36], [-2.81, 1.65, 15.42], [-2.82, -0.0, 16.51], [-1.41, 0.85, 17.56], [-4.24, 4.08, 6.98], [-2.82, 3.26, 9.16], [-4.24, 2.45, 10.22], [-4.24, 4.08, 11.3], [-2.82, 3.27, 13.36], [-4.24, 4.1, 15.43], [-4.24, 2.5, 16.44], [-2.88, 3.27, 17.68], [-5.65, 6.53, 6.98], [-4.24, 5.71, 9.16], [-5.65, 4.9, 10.22], [-5.65, 6.52, 11.3], [-4.24, 5.73, 13.38], [-5.67, 6.56, 15.52], [-5.66, 4.9, 16.52], [-4.25, 5.67, 17.6], [-7.07, -5.7, 6.98], [-8.47, 3.26, 9.16], [-7.06, -7.33, 10.22], [-7.06, -5.7, 11.3], [-8.47, 3.25, 13.37], [-7.08, -5.72, 15.4], [-2.85, 9.77, 16.51], [-8.51, 3.28, 17.48], [-1.42, 4.08, 6.98], [-7.06, -4.07, 9.16], [-1.41, 2.45, 10.22], [-1.41, 4.08, 11.3], [-7.06, -4.06, 13.37], [-1.42, 4.06, 15.46], [-1.44, 2.45, 16.52], [-7.03, -4.12, 17.52], [-2.83, 6.53, 6.98], [-8.47, -1.63, 9.16], [-2.82, 4.9, 10.22], [-2.82, 6.52, 11.3], [-8.48, -1.62, 13.38], [-2.85, 6.54, 15.5], [-2.85, 4.88, 16.52], [-8.49, -1.67, 17.54], [-1.42, -0.81, 6.98], [-2.82, 8.16, 9.16], [-4.24, 7.34, 10.22], [-1.41, -0.81, 11.3], [-2.83, 8.15, 13.38], [-1.41, -0.84, 15.49], [-4.23, 7.35, 16.63], [-2.75, 8.17, 17.69], [-7.97, -3.23, 31.33], [-4.86, -3.21, 31.42], [-2.66, 2.25, 30.02], [-7.14, -5.57, 29.47], [-5.37, -3.73, 28.92], [-7.97, -3.26, 28.42], [-6.2, -1.4, 26.86], [-6.51, -4.91, 26.9], [-7.97, -3.25, 25.36], [-5.4, -3.76, 24.82], [-7.17, -5.59, 24.38], [-6.16, -1.4, 23.6], [-8.02, -3.3, 22.43], [-4.67, -3.19, 22.26], [-2.47, 2.41, 20.42], [-7.21, -5.7, 19.61], [-5.44, -3.82, 19.76], [-7.9, -3.14, 19.54], [-4.44, 0.44, 31.33], [-1.33, 0.46, 31.42], [-6.19, -1.42, 30.02], [-3.61, -1.9, 29.47], [-1.84, -0.06, 28.92], [-4.44, 0.41, 28.42], [-2.67, 2.27, 26.86], [-2.98, -1.24, 26.9], [-4.44, 0.42, 25.36], [-1.87, -0.09, 24.82], [-3.64, -1.92, 24.38], [-2.67, 2.27, 23.82], [-4.28, 0.5, 22.37], [-1.05, 0.73, 22.14], [-6.28, -1.52, 20.78], [-3.66, -2.02, 20.25], [-2.08, -0.06, 19.78], [-4.69, 0.09, 19.48], [-7.62, 3.49, 31.33], [-4.51, 3.51, 31.42], [-9.37, 1.64, 30.02], [-6.79, 1.16, 29.47], [-5.01, 3.0, 28.92], [-7.62, 3.47, 28.42], [-5.85, 5.32, 26.86], [-6.15, 1.81, 26.9], [-7.61, 3.47, 25.36], [-5.04, 2.97, 24.82], [-6.81, 1.13, 24.38], [-5.8, 5.33, 23.84], [-7.58, 3.53, 22.41], [-4.24, 3.86, 22.1], [-9.4, 1.73, 20.36], [-6.79, 1.12, 20.36], [-4.89, 2.7, 19.74], [-7.46, 3.41, 19.56], [-4.09, 7.16, 31.33], [-8.04, -0.16, 31.42], [-5.84, 5.31, 30.02], [-3.26, 4.83, 29.47], [-8.54, -0.67, 28.92], [-4.09, 7.13, 28.42], [-9.38, 1.65, 26.86], [-2.62, 5.48, 26.9], [-4.08, 7.14, 25.36], [-8.57, -0.7, 24.82], [-3.28, 4.8, 24.38], [-9.37, 1.7, 23.82], [-4.08, 7.18, 22.42], [-8.01, 0.04, 22.3], [-5.77, 5.23, 20.21], [-3.29, 4.8, 19.78], [-8.58, -0.58, 19.69], [-4.1, 7.24, 19.59]], "largest_force_eV_per_A": 0.02}, "run_times": ["structure search with the learned potential PET-MAD and D3 (176 atoms): 363 s on 16 vCPUs (AMD EPYC).", "r²SCAN+rVV10 relaxation of a slab in our DFT code, 7 runs (72 to 176 atoms): 64 to 1,562 s each on 16 vCPUs (AMD EPYC, Intel Xeon).", "r²SCAN+rVV10 single point of a slab in our DFT code, 3 runs (176 atoms): 286 to 299 s each on 60 vCPUs (AMD EPYC, Intel Xeon).", "r²SCAN+rVV10 single point of a slab in our DFT code, 4 runs (72 to 104 atoms): 40 to 159 s each on 16 vCPUs (AMD EPYC, Intel Xeon)."]}